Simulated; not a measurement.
{"formula": "SrPdZnGe2", "space_group": "I-4m2", "property": "orbital make-up of the electronic states", "method": {"name": "r²SCAN, with Löwdin's projections of the states", "program": "our DFT code", "known_error": "In our tests on 61 crystals, our DFT code and VASP agreed within 0.05 eV on a centre and 1 point on a share nine times in ten, but another choice of orbitals often changes a share by 10 to 60% of itself, and typically moves a centre by 0.1 eV, or by 0.3 for an early metal's d and 0.7 for a metal's p."}, "notes": ["Our DFT code projects the states on free atoms' orbitals, made orthogonal by Löwdin's method, and our own script averages over energy, so counts and shares are approximate.", "A shell's centre is the mean energy of the middle 80% of its filled states, over all its element's atoms, and its marks are the means around their 10% and 90% points. Its count includes its share of the bonds, so a formally empty shell has one too.", "In our tests against measurement (in arXiv:1505.05245 and arXiv:2007.11150), r²SCAN put the d states of Zn and Cd 1.6 to 3.2 eV too high.", "Energies are from the Fermi level, and states are counted down to −12 eV, or −17 for Zn 3d, Ge 4s and Ge 4p. A shell may have gaps between its marks, so its centre is a mean and needn't be a level. Weight in a distant band can pull a mark far out, and the centre too.", "Densities of states are of both spins, and are converged to about 5%, except beside narrow peaks and in dips. Those at the Fermi level are averaged over about 0.1 eV, so beside a steep edge they take in its tail.", "The rest of the states lies in shells that aren't named, such as most elements' outer s, or in no orbital, as between the atoms. Most metals' empty p shells aren't projected on, so their neighbours' counts and shares take in part of that weight.", "The empty d shell of Sr is projected on for the shares, and not for the counts.", "The d shell of Sr is wide enough to take in part of the neighbours' states, so its weight at the Fermi level can be too high."], "structure": {"cell": {"a": 4.319, "c": 10.603}, "sites": [["Sr", "2a", 0, 0, 0], ["Pd", "2c", 0, 0.5, 0.25], ["Zn", "2d", 0, 0.5, 0.75], ["Ge", "4e", 0, 0, 0.3793]], "relaxed_in": "r²SCAN", "starting_structure": "a calculated one from the Open Quantum Materials Database"}, "values": {"filled_shells": {"Pd 4d": {"electrons_per_atom": 9.4, "centre_eV": -3.2, "lower_mark_eV": -4.5, "upper_mark_eV": -1.5}, "Zn 3d": {"electrons_per_atom": 10.0, "centre_eV": -7.56, "lower_mark_eV": -7.9, "upper_mark_eV": -7.2}, "Ge 4s": {"electrons_per_atom": 1.6, "centre_eV": -8.73, "lower_mark_eV": -10.5, "upper_mark_eV": -2.9}, "Ge 4p": {"electrons_per_atom": 3.4, "centre_eV": -2.86, "lower_mark_eV": -6.3, "upper_mark_eV": -0.6}}, "states_at_the_fermi_level_per_eV_per_atom": 0.31, "mean_states_per_eV_per_atom_in_ranges_from_the_fermi_level": {"−1.5 to 0 eV": 0.48, "−0.3 to 0 eV": 0.34, "0 to 0.3 eV": 0.29, "0 to 1.5 eV": 0.23}, "shares_at_the_fermi_level_percent": {"Ge 4p": 49, "Sr 4d": 18, "Pd 4d": 17, "Ge 4s": 5, "Zn 3d": 1, "the rest": 10}, "states_at_the_fermi_level_per_eV_per_atom_of_its_element": {"Sr 4d": 0.27, "Pd 4d": 0.27, "Zn 3d": 0.014, "Ge 4s": 0.041, "Ge 4p": 0.38}}, "ground_state": {"method": "r²SCAN", "program": "our DFT code", "energy_above_hull_meV_per_atom": 0, "magnetic_order": "none"}, "notes_on_the_results": {"notes": ["Within 1.5 eV of the Fermi level the density of states, per eV and atom and averaged over about 0.1 eV, is highest (0.60) at −0.95 eV. It stays above half of that from −2.38 to +0.13 eV, which reaches beyond those 1.5 eV. Within 1.5 eV of the Fermi level it is lowest (0.14) at +1.35 eV."]}, "run_times": {"this_property": ["Our DFT code, r²SCAN single point with density of states, 2 runs (5 atoms, 9×9×9 k-mesh, 17×17×17 k-mesh for the density of states): 53 to 58 s each on 4 vCPUs (AMD EPYC).", "Of these, the runs added for the analysis of the shells (methods run: r²SCAN) used 3.5 vCPU-minutes.", "Of these, the runs added for the analysis of the Fermi level (methods run: r²SCAN) used 3.9 vCPU-minutes.", "A calculation may also rest on runs that weren't added for it."]}}